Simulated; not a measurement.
{"step": "Ru(acac)2(CO)2* → Ru(CH3C(O)CHC(CH2)O)(acac)(CO)2* + H*", "covered_by": "H*, 8 in the cell, or 5.0 a nm²", "abbreviations": {"acac": "acetylacetonate, C5H7O2"}, "face": "Ru(0001)", "about": "Part of a network of reactions for the thermal atomic layer deposition of Ru on itself. The slab was cut from the crystal at rev-vdW-DF2's lattice (a = 2.711, c = 4.276 Å), and is 6.4 Å thick, with its lowest 50% of atoms held. In rev-vdW-DF2's tests of this slab with Cl, CO and an adatom, a finer k-mesh than the energies' moved an energy of adsorption by up to 0.01 eV (0.5%), a wider cell (where the site was the same) by 0.01 eV (0.6%), and more held layers by 0.07 eV (3.3%), where the percentages are of those energies' mean size.", "method": "Plane-wave PAW DFT in our DFT code. rev-vdW-DF2 made the structures and vibrations, from starts that learned potentials proposed, and r²SCAN+rVV10, optB88-vdW and RPBE are single points on those structures. optB88-vdW is close kin to rev-vdW-DF2, so their agreement shows little. RPBE has no dispersion, so it binds large fragments too weakly, to the slab and to each other. A star marks what is adsorbed. Energies are electronic, with no zero-point energy unless they say so. PET-MAD ran with D3 dispersion. The slab is Ru100, with its lowest 50 atoms held, in a cell of 1.59 nm² by 27.5 Å, with a dipole correction. Its k-mesh is 2×2 shifted for structures and 3×3 shifted for energies, which are extrapolated from a Gaussian smearing of 0.2 eV. Each energy had a search for lower electronic states. rev-vdW-DF2's also tested for a magnet, and the other methods have spin only where it found one. In a bond or a structure the slab's atoms are marked (s) and the layer's (l), and z is from the slab's highest atom under the layer alone. Atoms count as bonded within 1.22 times the sum of their covalent radii plus 0.1 Å, and hollows of different stacking aren't told apart. Wavenumbers are with the slab held still, so by the reduced mass the stretch of a bond to one of its atoms is too low, by up to about half where that atom is much the lighter. The layer is held still too, so the stretch of a heavy atom's bond to one of its light atoms can be several times too low. The layer's copies are spectators, and whatever the equation names is added to them. Every structure has that same count, which stay whole on the slab but are arranged anew, and its energy is taken against the layer alone, as its own search arranged it, which needn't be the lowest way. What is added can squeeze the spectators into the rest of a small cell, which can cost more than on a wide face at this coverage. Only a metal atom that is added, bare or in a complex, may bond to spectators, and not if one of its ligands is their like. Any other bond to one counts as another species, and so as another step. Whether such a layer would form, or last at a process's temperature, isn't tested here. Each reactant and product is at its lowest found, in a cell of its own with the whole layer. But Ru(acac)2(CO)2* was sought by landing the free molecule, so a lower form may lie behind a barrier. A path may pass through such a form, and the values still count from the given one.", "the_layer_alone_in_rev-vdW-DF2": {"copies_by_their_bonds": {"H to 3 Ru": 8}}, "search": "The learned potential PET-MAD began 18 scans and 40 guesses with the bonds half made, tried tops in 64 further arrangements of the spectators, and refined the lowest. DFT tried 3 of its lowest paths, and a lower one may exist. Moves between sites, of the spectators too, are taken to be faster than the step.", "known_errors": ["Against 15 barriers of small molecules on Ru, Rh, Ir and NiAl, derived from measurements (three are those of functionals that match molecular beams, one of them RPBE), the mean absolute error was 0.41 eV (46% of the mean size) in rev-vdW-DF2, 0.50 (55%) in r²SCAN+rVV10, 0.35 (39%) in optB88-vdW and 0.16 (18%) in RPBE. On average rev-vdW-DF2 put the 7 from the gas 0.56 eV (77%) too low, the 5 splittings on the surface 0.29 eV (31%) too low and the 3 recombinations 0.28 eV (22%) too high. In rev-vdW-DF2, 29 differences between them of over 0.2 eV (0.87 on average) were 58% off, and 86% had the right sign. So rev-vdW-DF2 missed our pass mark (0.2 eV and 25%, with differences under 50% off and 85% right in sign). RPBE met it. Trends between faces are barely tested. No measured case had a halogen, a precursor or a large ligand, or was on Mo or a silicide.", "In all 26 whole reactions that were checked against tabulated enthalpies (of metal halides, carbonyls and RuO₄), all four methods put the way from the gaseous precursor to the film too far uphill, by a mean 1.6 to 1.9 eV a molecule (47% to 57% of the mean size). Their spread doesn't show this error, and how it's shared among the steps is unknown.", "That check is of clean faces. Among spectators only two values were checked, water's binding among O on Ru and CO's barrier to burning among O on Rh (with 0.44 of a layer, against the measured 0.5), and the mean absolute error was 0.18 eV (20% of the mean size) in rev-vdW-DF2, 0.33 (37%) in r²SCAN+rVV10, 0.18 (21%) in optB88-vdW and 0.27 (30%) in RPBE. These are too few for a pass.", "A lower arrangement may exist. A fragment that is no step's reactant has seldom had such a start.", "Of 161 random states and tops on covered faces, a search twice as long from another seed found one lower by over 0.1 eV for 29 (18%), by 1.12 eV at most, and only a higher one for 25. It found one for 1 of the 2 that had none.", "In 14 random cases with no spin in the narrower cells, VASP's r²SCAN+rVV10 gave the saddles' heights over their two ends within 0.008 eV of this program's on average (1.0% of their mean size), and 0.04 eV at worst."], "outcome": "The top is a saddle that was converged on DFT's forces, with a negative curvature along its mode. DFT relaxations from its two sides gave the structures before and after it. Those could stop at 0.05 eV/Å, so either may be a shelf and no true minimum.", "top_above_the_reactants_eV": {"covered": {"rev-vdW-DF2": 0.02, "r²SCAN+rVV10": -0.02, "optB88-vdW": 0.11, "RPBE": 0.13, "range": "0.15 eV, of values near zero (0.13 eV without RPBE)"}, "clean": {"rev-vdW-DF2": 0.04, "r²SCAN+rVV10": 0.05, "optB88-vdW": 0.07, "RPBE": 0.06}}, "top_above_the_free_molecule_eV": {"covered": {"rev-vdW-DF2": -2.67, "r²SCAN+rVV10": -3.45, "optB88-vdW": -2.54, "RPBE": 0.8, "range": "4.25 eV, 180% of their mean size (0.91 eV without RPBE)", "signs": "differ, but only by RPBE's"}, "clean": {"rev-vdW-DF2": -2.84, "r²SCAN+rVV10": -3.65, "optB88-vdW": -2.69, "RPBE": 0.58}}, "rise_of_the_top_from_the_clean_face_eV": {"rev-vdW-DF2": 0.17, "r²SCAN+rVV10": 0.2, "optB88-vdW": 0.15, "RPBE": 0.22, "range": "0.07 eV, 38% of their mean size (0.05 eV without RPBE)", "signs": "agree"}, "rates": {"about": "By transition-state theory, at kT/h over the highest in free energy of the top and the two sides, with no tunnelling, diffusion or count of equivalent paths. Where two fragments meet, a constant is per site, and is to be multiplied by both coverages. The adsorbate's atoms vibrate harmonically on a rigid slab, with imaginary modes and those under 50 cm⁻¹ raised to that, which understates the entropy of what is loosely bound. They leave out the layer's own vibrations and the entropy of its arrangements. The products apart have no energy here, so no rise to them is counted.", "°C": [200, 300, 400], "forward": {"rev-vdW-DF2_zero_point_change_to_the_top_eV": -0.13, "rev-vdW-DF2_prefactor_over_the_top_at_300_°C_per_s": "3.4e+12", "log10_rate_constant_per_s": {"rev-vdW-DF2": [13.0, 13.1, 13.1], "r²SCAN+rVV10": [13.0, 13.1, 13.1], "optB88-vdW": [12.7, 12.7, 12.7], "RPBE": [12.5, 12.5, 12.6], "range": [0.5, 0.6, 0.5], "range_without_RPBE": [0.3, 0.4, 0.4]}}, "from_the_gas": {"about": "Of an ideal gas that is trapped at every collision, and then either leaves or takes this step, on 15 sites a nm². It assumes a free way to where the path begins, which may be a ready hole in the layer, so the real chance may be orders of magnitude lower.", "collisions_per_site_and_s_at_10_Pa": [4300.0, 3900.0, 3600.0], "log10_chance_per_collision_if_the_way_in_is_free": {"rev-vdW-DF2": [0.0, 0.0, 0.0], "r²SCAN+rVV10": [0.0, 0.0, 0.0], "optB88-vdW": [0.0, 0.0, 0.0], "RPBE": [-15.7, -14.4, -13.5], "range": [15.7, 14.4, 13.5], "range_without_RPBE": [0.0, 0.0, 0.0]}}}, "in_rev-vdW-DF2": {"apart": {"Ru(acac)2(CO)2*": "Ru to 1 Ru; O to 1 Ru (×3); C to 1 Ru (×2); C to 2 Ru", "H*": "H to 3 Ru"}, "along_the_path": {"before": {"eV_against_the_top_on_the_structures_mesh": -0.04, "parting_C11–H13_Å": 1.2, "bonded": "Ru to 1 Ru; O to 1 Ru (×3); C to 1 Ru (×3); H to 1 Ru; C to 2 Ru"}, "top": {"eV_against_the_top_on_the_structures_mesh": 0.0, "parting_C11–H13_Å": 1.4, "bonded": "Ru to 1 Ru; O to 1 Ru (×3); C to 1 Ru (×3); H to 1 Ru; C to 2 Ru"}, "after": {"eV_against_the_top_on_the_structures_mesh": -0.55, "parting_C11–H13_Å": 2.31, "bonded": "Ru to 1 Ru; O to 1 Ru (×3); C to 1 Ru (×2); H to 3 Ru; C to 2 Ru"}}, "at_the_top": {"bonds_to_the_slab_Å": {"Ru1–Ru(s)": [2.91], "O7–Ru(s)": [2.11], "C8–Ru(s)": [2.21], "C10–Ru(s)": [2.42], "C11–Ru(s)": [2.31], "H13–Ru(s)": [1.72], "O15–Ru(s)": [2.09], "C32–Ru(s)": [1.91, 2.53], "O33–Ru(s)": [2.3]}, "own_bonds_Å": {"C2–C6": 1.5, "Ru1–O7": 2.13, "C6–O7": 1.35, "C6–C8": 1.42, "C8–C10": 1.46, "C10–C11": 1.46, "C11–H13": 1.4, "Ru1–O15": 2.16, "C10–O15": 1.36, "C16–C20": 1.51, "Ru1–O21": 2.07, "C20–O21": 1.28, "C20–C22": 1.4, "C22–C24": 1.41, "C24–C25": 1.5, "Ru1–O29": 2.05, "C24–O29": 1.28, "Ru1–C30": 1.83, "C30–O31": 1.16, "Ru1–C32": 2.13, "C32–O33": 1.22}, "bader_charge_e": -0.97, "bader_charges_e": {"Ru1": 1.23, "C2": -0.0, "C6": 0.53, "O7": -1.05, "C8": -0.1, "C10": 0.5, "C11": -0.1, "O15": -1.07, "C16": 0.02, "C20": 0.73, "O21": -1.08, "C22": -0.05, "C24": 0.75, "C25": 0.02, "O29": -1.06, "C30": 0.95, "O31": -1.11, "C32": 0.58, "O33": -1.09}, "work_function_eV": {"the_layer_alone": 5.3, "with_it": 4.09}, "wavenumbers_cm-1": "704i 36 46 58 59 67 72 93 98 105 105 114 115 138 163 191 193 222 229 242 250 251 258 281 289 292 304 322 341 373 395 403 428 436 441 466 501 526 538 542 554 567 597 600 621 650 674 679 769 780 845 869 892 928 938 969 982 1001 1009 1015 1019 1070 1090 1116 1183 1222 1257 1268 1274 1344 1347 1349 1359 1390 1397 1413 1418 1420 1426 1444 1448 1511 1533 1541 1692 1976 2716 2923 2939 2953 2981 3006 3009 3032 3047 3053 3055 3060 3113", "to_the_nearest_spectators_Å": ["H26–H(l) 2.91", "H5–H(l) 3.20", "H13–H(l) 3.31"], "structure_Å": "Ru1 0.00 0.00 2.82; C2 4.18 0.43 2.75; H3 5.03 -0.25 2.87; H4 3.89 0.85 3.73; H5 4.50 1.32 2.16; C6 2.98 -0.26 2.17; O7 1.90 0.57 2.05; C8 2.93 -1.68 2.18; H9 3.79 -2.17 2.63; C10 1.73 -2.50 2.05; C11 1.78 -3.91 2.41; H12 0.86 -4.25 2.91; H13 1.76 -4.96 1.47; H14 2.69 -4.22 2.93; O15 0.51 -1.92 1.98; C16 2.01 -2.03 6.11; H17 2.26 -1.17 6.75; H18 2.92 -2.28 5.54; H19 1.74 -2.88 6.75; C20 0.91 -1.64 5.16; O21 1.22 -0.70 4.35; C22 -0.33 -2.31 5.22; H23 -0.42 -3.12 5.93; C24 -1.47 -1.98 4.46; C25 -2.72 -2.80 4.61; H26 -2.85 -3.40 3.69; H27 -2.69 -3.47 5.48; H28 -3.59 -2.14 4.68; O29 -1.58 -1.02 3.62; C30 -0.27 1.60 3.67; O31 -0.40 2.61 4.24; C32 -1.72 0.68 1.76; O33 -2.85 0.87 2.18; Ru(s) -0.74 0.76 0.11; Ru(s) 1.91 0.80 -0.04; Ru(s) 3.30 -1.55 0.00; Ru(s) 1.92 -3.93 0.10; Ru(s) 0.51 -1.61 -0.09; Ru(s) -3.52 0.80 -0.02; H(l) -3.50 -2.34 1.07; H(l) 7.34 2.32 1.05; H(l) -0.80 -7.03 1.08"}}, "notes": ["In RPBE the reactant lies above the free molecule at this structure, so barriers and rates from that state mean little there."], "doubts": ["The barrier to getting through the layer from the gas has no estimate here, and may be what limits this step."], "run_times": ["a search for a fragment's layers with the learned potential PET-MAD (138 atoms): 2,236 s on 16 vCPUs (AMD EPYC).", "anneals by molecular dynamics, and relaxations with a learned potential, and not DFT (108 atoms): 97 s on one shared H100.", "relaxations with a learned potential, and not DFT (108 atoms): 1 s on one shared H100.", "rev-vdW-DF2 relaxation of a slab in our DFT code, 5 runs (108 atoms): 61 to 315 s each on 16 vCPUs (AMD EPYC, Intel Xeon).", "rev-vdW-DF2 single point on a slab in our DFT code, with a search for lower electronic states, 3 runs (108 atoms): 52 to 972 s each on 16 vCPUs (AMD EPYC).", "a search for a fragment's poses with the learned potential PET-MAD (133 atoms): 1,183 s on 16 vCPUs (AMD EPYC).", "a search for a step's saddles with the learned potential PET-MAD, 2 runs (133 to 141 atoms): 870 to 3,026 s each on 16 vCPUs (AMD EPYC, Intel Xeon).", "a search for a fragment's poses among spectators with the learned potential PET-MAD (141 atoms): 2,069 s on 16 vCPUs (Intel Xeon).", "rev-vdW-DF2 search for a saddle and its ends in our DFT code, with the learned potential PET-MAD choosing the steps (141 atoms): 3,224 s on 16 vCPUs (Intel Xeon).", "r²SCAN+rVV10 single point on a slab in our DFT code, with a search for lower electronic states, 2 runs (108 to 141 atoms): 416 to 2,293 s each on 16 vCPUs (AMD EPYC, Intel Xeon).", "optB88-vdW single point on a slab in our DFT code, with a search for lower electronic states, 2 runs (108 to 141 atoms): 87 to 316 s each on 16 vCPUs (AMD EPYC, Intel Xeon).", "RPBE single point on a slab in our DFT code, with a search for lower electronic states, 2 runs (108 to 141 atoms): 66 to 96 s each on 16 vCPUs (AMD EPYC).", "a run of our DFT code that needed more memory (141 atoms): 636 s on 16 vCPUs (Intel Xeon).", "rev-vdW-DF2 single point on a slab in our DFT code, with a search for lower electronic states (141 atoms): 3,721 s on 32 vCPUs (Intel Xeon).", "rev-vdW-DF2 force constants of an adsorbate by finite differences in our DFT code, 6 runs (141 atoms): 1,263 to 5,211 s each on 16 vCPUs (AMD EPYC, Intel Xeon)."]}